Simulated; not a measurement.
{"material": "amorphous Ge₄₄S₃₁Te₁₈Se₇", "family": "infrared chalcogenide glasses", "design": {"base": "Ge", "second": "Te", "second_percent": 18, "third": "Se", "third_percent": 7, "fourth": "S", "fourth_percent": 31}, "nominal_atomic_percent": {"Ge": 44.0, "S": 31.0, "Se": 7.0, "Te": 18.0}, "method": "One cell of this glass, which learned potentials quenched from the melt and DFT then relaxed. One cell's values scatter about the glass's. The melts were cooled under a load, which was chosen to bring six trial glasses near their measured densities. So fast a quench leaves more disorder than a real glass has, and the composition may really crystallise or unmix. VASP then calculated the cells in r²SCAN+rVV10 at one k-point, without spin. A cell counts as relaxed if no force is over 0.15 eV/Å. A learned potential proposes how the ions follow a strain or a field, and directions in which it slides are pinned. That can leave one cell's modulus a fifth too high. The moduli are Voigt's averages, an upper bound. Neighbours are counted within 0.4 Å of the sum of their covalent radii but not across four-membered rings, and their means are over the atoms. The mean bond length averages each kind of bond's median. The formation energy is from the elements' crystals and molecules, whose runs had their own cutoff and k-meshes, with no correction. The electrons' responses are plain r²SCAN's. The spectrum is of independent electrons on a finer mesh, with the empty bands raised by HSE06's shift. Tauc's line is fitted where α is 100,000 to 400,000 per cm. The index is at 1550 nm, from that spectrum alone. The index leaves out the defects' absorption, below the Tauc gap or under 0.25 eV in r²SCAN. A nearly gapless cell's index can be a fifth from the others'.", "check_against_measurements": {"summary": "Against measurements on chalcogenide films and glasses, this method's mean error, and its root-mean-square error in a change, were: density 3% low and 4% (32 cases, and 1 with no value); Young's modulus 14% low and 20% (32 cases); index 7% high and 11% (18 cases); dielectric constant κ 4% high and 24% (8 cases, and 2 with no value); Tauc gap 22% low and 29% (27 cases). Over amorphous materials of all sorts, they were 1% high and 2% for 50 bond lengths, and 1% high and 13% for 53 coordination numbers. Between like materials the Tauc gap did no better than predicting no change. There were too few cases to judge dielectric constant κ. No formation energy or thermal conductivity was compared.", "properties": {"density": {"bar": "met", "least_change_taken_as_resolved": "10%"}, "Young's modulus": {"bar": "missed, with an error in a change of 20%, against a bar of 13% and 44% for predicting no change", "least_change_taken_as_resolved": "22%"}, "refractive index": {"bar": "missed, with an error in a change of 11%, against a bar of 3.5% and 22% for predicting no change", "least_change_taken_as_resolved": "13%"}, "mean bond length": {"bar": "missed, with an error in a change of 2.7% among films, against a bar of 2% and 22% for predicting no change", "least_change_taken_as_resolved": "4%"}, "mean coordination number": {"bar": "missed, with an error in a change of 13% (15% among films), against a bar of 10% and 69% for predicting no change", "least_change_taken_as_resolved": "17%"}}, "failed": {"Tauc gap, between like materials": "an error in a change of 29%, against a bar of 9% and 24% for predicting no change"}}, "atoms_in_the_cell": {"Ge": 44, "S": 31, "Se": 7, "Te": 18}, "density_g_per_cm3": 4.35, "youngs_modulus_gpa": 32.798, "mean_coordination": 2.84, "mean_bond_length_angstrom": 2.436, "formation_energy_ev_per_atom": -0.126, "static_dielectric_constant": 16.344, "refractive_index": 3.325, "tauc_gap_ev": 0.833, "bulk_modulus_gpa": 21.852, "shear_modulus_gpa": 13.121, "electronic_dielectric_constant": 9.858, "hse06_gap_between_levels_at_gamma_ev": 1.048, "failures": [], "structure_from_the_learned_potential": {"cubic_cell_side_angstrom": 13.94, "positions_angstrom": {"Ge": [[7.669, 1.871, 6.464], [11.715, 7.389, 12.446], [6.908, 7.807, 0.245], [7.181, 10.561, 9.097], [9.653, 0.044, 12.397], [5.964, 4.397, 11.543], [13.565, 1.336, 4.297], [13.73, 4.013, 10.306], [7.863, 3.594, 13.14], [8.062, 11.441, 2.262], [1.633, 7.889, 4.772], [10.767, 0.257, 7.859], [10.507, 5.737, 9.498], [0.455, 7.208, 1.266], [11.107, 0.079, 2.055], [10.453, 9.674, 9.783], [8.184, 3.967, 3.863], [4.075, 3.531, 8.979], [2.175, 4.692, 7.832], [7.146, 0.379, 9.025], [5.585, 0.123, 11.945], [5.313, 2.452, 5.876], [1.924, 10.723, 0.054], [3.57, 10.152, 6.632], [0.216, 12.333, 9.034], [13.887, 0.047, 12.964], [0.566, 4.436, 5.818], [12.311, 0.95, 9.818], [3.239, 5.135, 0.441], [8.123, 7.112, 3.924], [1.576, 3.983, 2.115], [9.917, 8.506, 7.579], [2.968, 10.453, 10.487], [4.763, 11.035, 3.462], [2.316, 13.062, 12.988], [12.511, 2.185, 13.067], [3.218, 13.548, 5.242], [13.919, 9.894, 12.535], [9.836, 10.894, 5.106], [4.743, 4.74, 4.854], [4.994, 5.061, 2.295], [12.054, 7.035, 4.138], [10.099, 5.56, 13.316], [6.661, 10.332, 0.502]], "S": [[13.776, 6.583, 5.879], [11.774, 13.901, 4.209], [6.19, 7.06, 2.37], [10.962, 1.963, 11.422], [12.705, 3.248, 5.203], [0.129, 7.511, 12.872], [12.876, 12.997, 11.097], [7.716, 1.443, 12.373], [9.075, 7.56, 0.095], [4.608, 1.062, 4.28], [9.249, 2.36, 4.933], [2.188, 4.012, 4.348], [9.495, 6.26, 7.607], [4.601, 10.313, 1.38], [8.201, 2.438, 8.534], [6.624, 12.17, 3.852], [13.408, 4.205, 12.527], [9.519, 5.434, 2.962], [3.329, 9.634, 12.493], [0.503, 1.929, 9.959], [7.071, 5.327, 5.311], [2.639, 7.194, 1.408], [8.295, 8.908, 10.243], [4.441, 1.652, 7.795], [7.564, 13.634, 6.791], [11.822, 7.47, 10.121], [4.575, 9.233, 4.823], [2.824, 12.153, 3.562], [8.917, 13.489, 1.774], [9.552, 9.984, 2.955], [9.109, 5.288, 11.171]], "Se": [[11.936, 3.999, 8.746], [1.285, 9.768, 6.406], [4.284, 12.359, 7.021], [1.238, 5.814, 9.712], [3.914, 3.012, 11.29], [13.399, 5.17, 1.932], [11.471, 8.99, 5.706]], "Te": [[9.398, 12.901, 9.861], [5.259, 6.822, 12.458], [13.492, 9.033, 2.817], [1.109, 0.626, 6.298], [3.706, 6.48, 6.578], [12.08, 11.899, 7.447], [0.501, 9.706, 9.88], [12.824, 12.472, 0.868], [4.547, 9.077, 8.897], [6.594, 2.985, 1.981], [5.965, 5.275, 9.053], [0.944, 1.447, 2.05], [10.953, 2.533, 1.197], [11.34, 9.912, 12.969], [7.788, 9.506, 6.475], [3.136, 13.065, 10.476], [6.896, 11.639, 12.247], [4.103, 0.492, 0.307]]}}, "structure_relaxed_by_dft": {"cubic_cell_side_angstrom": 13.903, "positions_angstrom": {"Ge": [[7.653, 1.874, 6.419], [11.664, 7.373, 12.416], [6.933, 7.761, 0.259], [7.245, 10.674, 9.163], [9.152, 13.423, 12.595], [6.084, 4.408, 11.599], [13.512, 1.335, 4.234], [13.676, 3.955, 10.253], [7.944, 3.467, 13.306], [8.077, 11.363, 2.318], [1.615, 7.796, 4.768], [10.669, 0.292, 7.828], [10.494, 5.744, 9.457], [0.455, 7.224, 1.235], [11.05, 0.065, 2.014], [10.499, 9.767, 9.821], [8.193, 3.966, 3.812], [4.094, 3.493, 8.993], [2.156, 4.602, 7.848], [7.065, 0.387, 8.992], [5.447, 0.372, 11.908], [5.3, 2.47, 5.81], [1.935, 10.718, 0.046], [3.518, 10.116, 6.593], [0.253, 12.287, 9.0], [13.865, 0.069, 12.872], [0.562, 4.425, 5.829], [12.19, 0.911, 9.791], [3.222, 5.193, 0.353], [8.129, 7.104, 3.907], [1.578, 4.013, 2.052], [9.964, 8.545, 7.615], [2.887, 10.386, 10.436], [4.752, 10.953, 3.449], [2.333, 13.038, 12.936], [12.427, 2.159, 12.952], [3.207, 13.505, 5.177], [13.837, 9.923, 12.508], [9.957, 10.948, 5.163], [4.66, 4.712, 4.8], [4.939, 5.038, 2.248], [12.008, 7.08, 4.159], [10.109, 5.475, 13.246], [6.727, 10.258, 0.56]], "S": [[13.687, 6.565, 5.921], [11.699, 13.866, 4.177], [6.166, 7.011, 2.353], [10.888, 1.889, 11.384], [12.671, 3.233, 5.188], [0.114, 7.527, 12.84], [12.841, 12.917, 11.027], [7.661, 1.419, 12.305], [9.097, 7.474, 0.147], [4.598, 1.055, 4.214], [9.214, 2.306, 4.851], [2.172, 4.052, 4.306], [9.496, 6.297, 7.563], [4.619, 10.259, 1.357], [8.162, 2.442, 8.5], [6.624, 12.048, 3.918], [13.383, 4.175, 12.467], [9.559, 5.429, 2.95], [3.249, 9.549, 12.446], [0.45, 1.863, 9.87], [7.072, 5.307, 5.246], [2.651, 7.214, 1.404], [8.346, 8.981, 10.25], [4.427, 1.651, 7.737], [7.505, 13.601, 6.739], [11.833, 7.44, 10.097], [4.554, 9.158, 4.817], [2.821, 12.101, 3.496], [8.841, 13.454, 1.766], [9.681, 10.026, 2.971], [9.085, 5.269, 11.106]], "Se": [[11.911, 4.015, 8.665], [1.23, 9.766, 6.313], [4.274, 12.316, 6.949], [1.259, 5.745, 9.749], [4.033, 2.909, 11.309], [13.353, 5.186, 1.919], [11.563, 9.046, 5.761]], "Te": [[9.311, 12.803, 9.815], [5.322, 6.894, 12.346], [13.496, 9.033, 2.846], [1.082, 0.584, 6.237], [3.719, 6.404, 6.619], [12.066, 11.971, 7.347], [0.394, 9.673, 9.824], [12.864, 12.48, 0.91], [4.505, 9.073, 8.845], [6.574, 2.942, 1.965], [5.941, 5.273, 9.076], [0.952, 1.464, 1.983], [10.914, 2.521, 1.165], [11.262, 9.879, 13.053], [7.841, 9.644, 6.552], [3.133, 13.007, 10.424], [6.841, 11.713, 12.308], [4.059, 0.553, 0.353]]}}, "run_times": ["melt and quench on a learned NEP in LAMMPS, and an anneal on PET-MAD-S 1.6, 6 runs (100 atoms): 1,079 to 1,252 s each on 4 vCPUs (AMD EPYC).", "r²SCAN+rVV10 relaxation in VASP, 6 runs (100 atoms): 401 to 1,375 s each on 16 vCPUs (AMD EPYC, Intel Xeon).", "r²SCAN response to a field in VASP, 3 runs (100 atoms): 1,821 to 2,339 s each on 16 vCPUs (AMD EPYC).", "r²SCAN+rVV10 force constants in VASP, 3 runs (100 atoms): 517 to 652 s each on 16 vCPUs (AMD EPYC).", "r²SCAN+rVV10 elastic constants in VASP, 6 runs (100 atoms): 611 to 1,864 s each on 16 vCPUs (AMD EPYC, Intel Xeon).", "HSE06 levels in VASP, 4 runs (100 atoms): 171 to 249 s each on 16 vCPUs (AMD EPYC, Intel Xeon).", "r²SCAN optical spectrum in VASP, 4 runs (100 atoms): 502 to 866 s each on 16 vCPUs (AMD EPYC).", "r²SCAN response to a field in VASP, with no result: 100 s on 16 vCPUs (AMD EPYC)."]}